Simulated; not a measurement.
{"formula": "Ni2HfSnO6", "space_group": "R3", "property": "magnetic ground state among collinear orders", "method": {"name": "r²SCAN+U (U = 2.4 eV on Ni)", "program": "dft", "known_error": "On oxides and halides with a U in our tests, it told rightly whether a magnet has a net moment or is an antiferromagnet in 158 of 184, missed measured ordered moments by 0.3 μB on average, and gave an order to 10 of 11 that really have none. Its competing phases and elements may have used any of our builds. Put on one zero, their energies agreed within 0.13 meV per atom in nine of ten, but about one magnetic run in fifty ended in another state."}, "notes": ["The moments are spins alone, and a site's is that within a sphere whose radius is about 0.4 of its atom's shortest bond.", "A label such as Ni1 counts that element's sites, in the structure's order.", "The values with spin–orbit coupling rest on a further run, with no atom moved and the spins started along c. All the others leave it out.", "In our tests on oxides of divalent Mn or Ni, the gap in r²SCAN with a U was mostly too narrow, by up to 1.8 eV."], "caution": "Some of these results are doubtful; see the notes after them.", "structure": {"cell": {"a": 5.216, "c": 14.177}, "sites": [["Ni", "3a", 0, 0, 0], ["Ni", "3a", 0, 0, 0.4973], ["Hf", "3a", 0, 0, 0.2036], ["Sn", "3a", 0, 0, 0.7012], ["O", "9b", 0.032, 0.6687, 0.2679], ["O", "9b", 0.0318, 0.3608, 0.7666]], "relaxed_in": "r²SCAN+U (U = 2.4 eV on Ni)", "starting_structure": "a calculated one from the Alexandria database"}, "values": {"magnetic_order": "ferrimagnetic", "kind_of_order_is_decided_in_this_method": true, "net_moment_μB_per_formula_unit": 0.0, "site_moments_μB": {"Ni1": 1.68, "Ni2": -1.68}, "with_spin_orbit": {"sizes_of_spin_moments_μB": {"Ni": 1.68}}, "without_it_on_the_same_k_points": {"sizes_of_spin_moments_μB": {"Ni": 1.68}}, "list_of_orders": [{"order": "the ground state's order (spins opposed in all of the Ni1–Ni2 pairs at 3.80 Å and all at 3.85 Å)", "energy_meV_per_magnetic_atom": -14.5}, {"order": "spins opposed in 2/3 of the Ni1–Ni2 pairs at 3.80 Å and 2/3 at 3.85 Å", "energy_meV_per_magnetic_atom": -9.8}, {"order": "spins opposed in none of the Ni1–Ni2 pairs at 3.80 Å and all at 3.85 Å", "energy_meV_per_magnetic_atom": -8.1}, {"order": "spins opposed in all of the Ni1–Ni2 pairs at 3.80 Å and none at 3.85 Å", "energy_meV_per_magnetic_atom": -7.6}, {"order": "parallel spins", "energy_meV_per_magnetic_atom": 0}]}, "ground_state": {"method": "r²SCAN+U", "program": "dft", "energy_above_hull_meV_per_atom": 44}, "notes_on_the_results": {"notes": ["By their coarse meshes of k-points, the list's energies can be several meV off.", "Its opposed Ni moments are equal, as in an antiferromagnet, and it counts as ferrimagnetic only because no symmetry relates their sites. Spins are opposed in all of the Ni1–Ni2 pairs at 3.80 Å and in all at 3.85 Å.", "This is the lowest state found from nine collinear starts. The list's distances and energies, per Ni, are from rougher runs with fewer k-points, on the structure relaxed from parallel spins. With the two compared states relaxed and with the full k-points, this state lies 15.5 meV per Ni below parallel spins. The list leaves out further states, from −7.4 up."]}}